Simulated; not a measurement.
{"formula": "NaLiYb2F8", "space_group": "Cmcm", "property": "electric field gradients and quadrupole couplings", "method": {"name": "r²SCAN", "program": "dft", "known_error": "In our tests on 74 crystals, none a known magnet or with a U, 83 quadrupole couplings lay typically 10% from the measured ones, but small ones can be far off, and in four salts with nearly degenerate d orbitals Fe's Mössbauer splittings were mostly 1.6 to 3 times too large."}, "notes": ["The gradients are for atoms at rest. Vzz is the tensor's principal value of largest size. A coupling is the size of eQVzz/h, for the isotope's tabulated quadrupole moment Q (Stone, IAEA, INDC(NDS)-0833, 2021). A site's number counts its element's sites in the structure's order.", "Spin–orbit coupling is left out, which can move the gradients at and beside Yb. In our tests it moved some heavy elements' by next to nothing, and Bi's in Bi₂Se₃ by over half.", "The gradients are those of the magnetic state, whose order, uneven filling of the orbitals or slight distortion can give a site a gradient or an asymmetry that the structure's symmetry forbids. Where it makes a site's atoms differ, the largest is given. An NQR line leaves out the hyperfine field of that order, which would split it.", "The remaining notes are on the crystal's structure and ground state.", "r²SCAN binds trivalent Yb too weakly, by about 0.6 eV for each Yb atom beyond its usual error, and divalent YbCl₂ by 0.4, in our tests against measurement. It also puts Yb's filled 4f levels too high, which narrows the gap of a compound of divalent Yb or closes it.", "Beside the open 4f shell of trivalent Ce, Eu or Yb, the gap in r²SCAN usually opens at the 4f levels, and was 4 to 8 times too narrow in our tests on five oxides.", "With spin–orbit coupling a gap in r²SCAN is usually too narrow, so it needn't be nearer the real one than the gap without.", "r²SCAN can choose the wrong magnetic order, or give one to a crystal that really has none."], "caution": "Some of these results are doubtful; see the notes after them.", "structure": {"cell": {"a": 10.312, "b": 8.193, "c": 6.941}, "sites": [["Na", "4c", 0, 0.3412, 0.25], ["Li", "4a", 0, 0, 0], ["Yb", "8g", 0.1873, 0.7368, 0.25], ["F", "4c", 0, 0.6099, 0.25], ["F", "4c", 0, 0.9141, 0.25], ["F", "8g", 0.2185, 0.4733, 0.25], ["F", "16h", 0.1375, 0.2004, 0.0507]], "relaxed_in": "r²SCAN", "starting_structure": "a measured one from the Crystallography Open Database"}, "values": {"sites": {"Na": {"Vzz_1e21_V_per_m2": 0.72, "asymmetry": 0.91, "Vzz_axis": "along c", "isotope": "23Na", "quadrupole_coupling_size_MHz": 1.81, "highest_NQR_line_MHz": 1.02}, "Li": {"Vzz_1e21_V_per_m2": -0.21, "asymmetry": 0.28, "isotope": "7Li", "quadrupole_coupling_size_MHz": 0.204, "highest_NQR_line_MHz": 0.103}, "Yb": {"Vzz_1e21_V_per_m2": null}, "F1": {"Vzz_1e21_V_per_m2": 3.08, "asymmetry": 0.47}, "F2": {"Vzz_1e21_V_per_m2": 2.61, "asymmetry": 0.03}, "F3": {"Vzz_1e21_V_per_m2": 5.2, "asymmetry": 0.15}, "F4": {"Vzz_1e21_V_per_m2": 2.59, "asymmetry": 0.7}}}, "ground_state": {"method": "r²SCAN", "program": "dft", "energy_above_hull_meV_per_atom": 15, "magnetic_order": "ferromagnetic", "kind_of_order_is_decided_in_this_method": false}, "notes_on_the_results": {"notes": ["In 10²¹ V/m², Vzz comes out as −6.55 (asymmetry 0.70) at Yb. That isn't given as a value, since the f shell may be partly filled, and this calculation can't be relied on for which of its orbitals are filled.", "Where the asymmetry is near 1, Vzz's sign and axis say little.", "The remaining notes are on the crystal's structure and ground state.", "The magnetic order is undecided, since the lowest states are too close to rank with confidence."]}, "run_times": {"this_property": ["r²SCAN single point with electric field gradients (24 atoms, 160 k-points, spin-polarised): 70 s on 16 vCPUs (AMD EPYC)."]}}